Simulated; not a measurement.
{"fragment": "SiH3SiH2", "formula": "Si2H5", "covered_by": "F*, 21 in the cell, or 15.4 a nm²", "face": "C54-TiSi₂(111)", "about": "Part of a network of reactions for the thermal atomic layer deposition of TiSi2 on itself. The slab was cut from the crystal at rev-vdW-DF2's lattice (a = 4.805, b = 8.267, c = 8.541 Å), and is 6.9 Å thick, with its lowest 42% of atoms held and Si outermost. In rev-vdW-DF2 it had the lowest surface energy of 26 endings of 9 low-index faces that aren't polar, each in its smallest cell, at chemical potentials midway between those of the film's equilibria with its two neighbouring solids. In rev-vdW-DF2's tests of this slab with Cl, CO and an adatom, a finer k-mesh than the energies' moved an energy of adsorption by up to 0.01 eV (1.1%), a wider cell (where the site was the same) by 0.006 eV (0.5%), and more held layers by 0.04 eV (3.5%), where the percentages are of those energies' mean size. The film is taken to be this form of the crystal, though it may grow in another, or be amorphous.", "method": "Plane-wave PAW DFT in our DFT code. rev-vdW-DF2 made the structures and vibrations, from starts that learned potentials proposed, and r²SCAN+rVV10, optB88-vdW and RPBE are single points on those structures. optB88-vdW is close kin to rev-vdW-DF2, so their agreement shows little. RPBE has no dispersion, so it binds large fragments too weakly, to the slab and to each other. A star marks what is adsorbed. Energies are electronic, with no zero-point energy unless they say so. PET-MAD ran with D3 dispersion. The slab is Ti24Si48, with its lowest 30 atoms held, in a cell of 1.36 nm² by 25 Å, with a dipole correction. Its k-mesh is 2×2 shifted for structures and 3×3 for energies, which are extrapolated from a Gaussian smearing of 0.2 eV. Each energy had a search for lower electronic states. rev-vdW-DF2's also tested for a magnet, and the other methods have spin only where it found one. In a bond or a structure the slab's atoms are marked (s) and the layer's (l), and z is from the slab's highest atom under the layer alone. Atoms count as bonded within 1.22 times the sum of their covalent radii plus 0.1 Å, and hollows of different stacking aren't told apart. Wavenumbers are with the slab held still, so by the reduced mass the stretch of a bond to one of its atoms is too low, by up to about half where that atom is much the lighter. The layer is held still too, so the stretch of a heavy atom's bond to one of its light atoms can be several times too low. The layer's copies are spectators, and whatever the equation names is added to them. Every structure has that same count, which stay whole on the slab but are arranged anew, and its energy is taken against the layer alone, as its own search arranged it, which needn't be the lowest way. What is added can squeeze the spectators into the rest of a small cell, which can cost more than on a wide face at this coverage. Only a metal atom that is added, bare or in a complex, may bond to spectators, and not if one of its ligands is their like. Any other bond to one counts as another species, and so as another step. Whether such a layer would form, or last at a process's temperature, isn't tested here.", "the_layer_alone_in_rev-vdW-DF2": {"copies_by_their_bonds": {"F to 1 Si and 1 Ti": 11, "F to 1 Si": 9, "F to 2 Ti": 1}, "it_rebuilds_the_face": "It moves atoms of the slab by up to about 1.7 Å."}, "known_errors": ["Against 9 binding energies of H, O and small molecules on Ru, Rh and Ir, derived from measurements, the mean absolute error was 0.33 eV (29% of the mean size) in rev-vdW-DF2, 0.49 (43%) in r²SCAN+rVV10, 0.33 (29%) in optB88-vdW and 0.29 (25%) in RPBE. In rev-vdW-DF2, all of them were too strong. RPBE's error is mostly that of NH₃ and two alkanes, which it binds too weakly or not at all. In rev-vdW-DF2, 7 differences between them of over 0.2 eV (0.61 on average) were 25% off, and 100% had the right sign. So rev-vdW-DF2 missed our pass mark (0.2 eV and 25%, with differences under 50% off and 85% right in sign). Trends between faces are barely tested. No measured case had a halogen, a precursor or a large ligand, or was on Mo or a compound.", "That check is of clean faces. Among spectators only two values were checked, water's binding among O on Ru and CO's barrier to burning among O on Rh (with 0.44 of a layer, against the measured 0.5), and the mean absolute error was 0.18 eV (20% of the mean size) in rev-vdW-DF2, 0.33 (37%) in r²SCAN+rVV10, 0.18 (21%) in optB88-vdW and 0.27 (30%) in RPBE. These are too few for a pass.", "A lower arrangement may exist. A fragment that is no step's reactant has seldom had such a start.", "Of 161 random states and tops on covered faces, a search twice as long from another seed found one lower by over 0.1 eV for 29 (18%), by 1.12 eV at most, and only a higher one for 25. It found one for 1 of the 2 that had none.", "In 14 random cases with no spin in the narrower cells, VASP's r²SCAN+rVV10 gave the saddles' heights over their two ends within 0.008 eV of this program's on average (1.0% of their mean size), and 0.04 eV at worst."], "search": "The learned potential PET-MAD relaxed 124 starts, and then 64 changes to the lowest. Some were set aside, as one of the slab's atoms left its site (16 starts); a spectator rose out of contact with the slab (12 starts); it bonded to a spectator (11 starts); it broke up (4 starts). Another learned potential relaxed the lowest again. DFT relaxed 2 of the proposed structures.", "reaction": "2 SiH4(g) → SiH3SiH2* + 1.5 H2(g)", "its_energy_eV": {"covered": {"r²SCAN+rVV10": -1.08, "optB88-vdW": -1.01, "RPBE": -0.89, "signs": "agree"}, "clean": {"rev-vdW-DF2": -0.53, "r²SCAN+rVV10": -0.53, "optB88-vdW": -0.48, "RPBE": 0.12}}, "rise_from_the_clean_face_eV": {"r²SCAN+rVV10": -0.55, "optB88-vdW": -0.53, "RPBE": -1.01, "signs": "agree"}, "in_rev-vdW-DF2": {"bonded": "Si to 1 Si", "bonded_on_the_clean_face": "Si to 1 Si and 1 Ti; H to 1 Ti", "bonds_to_the_slab_Å": {"Si1–Si(s)": [2.33]}, "own_bonds_Å": {"Si1–H2": 1.49, "Si1–H3": 1.49, "Si1–Si4": 2.35, "Si4–H5": 1.49, "Si4–H6": 1.49, "Si4–H7": 1.49}, "bader_charge_e": 0.63, "bader_charges_e": {"Si1": 1.54, "H2": -0.6, "H3": -0.62, "Si4": 2.18, "H5": -0.61, "H6": -0.62, "H7": -0.64}, "work_function_eV": {"the_layer_alone": 6.15, "with_it": 5.2}, "wavenumbers_cm-1": "38 61 99 110 142 289 346 415 496 522 651 683 833 894 913 917 2156 2165 2180 2185 2208", "to_the_nearest_spectators_Å": ["H5–F(l) 2.66", "H6–F(l) 3.05", "Si1–F(l) 3.13"], "structure_Å": "Si1 0.00 0.00 2.96; H2 -1.46 0.23 3.12; H3 0.44 -1.11 3.85; Si4 1.36 1.91 3.15; H5 0.82 2.99 2.28; H6 2.74 1.53 2.76; H7 1.33 2.31 4.59; Si(s) 0.30 -0.90 0.83; F(l) 0.61 3.72 -0.26; F(l) 4.80 2.26 0.62; F(l) -1.40 1.52 0.61"}, "notes_on_the_results": {"doubts": ["SiH3SiH2*, with the layer, moves an atom of the slab by about 2.25 Å, so it doesn't simply lie on the face as that was cut."]}, "run_times": ["a search for a fragment's layers with the learned potential PET-MAD (102 atoms): 4,499 s on 16 vCPUs (AMD EPYC).", "anneals by molecular dynamics, and relaxations with a learned potential, and not DFT (93 atoms): 82 s on one shared H100.", "relaxations with a learned potential, and not DFT, 2 runs (93 to 100 atoms): 1 to 4 s each on one shared H100.", "rev-vdW-DF2 relaxation of a slab in our DFT code, 7 runs (93 to 100 atoms): 66 to 238 s each on 16 vCPUs (AMD EPYC, Intel Xeon).", "rev-vdW-DF2 single point on a slab in our DFT code, with a search for lower electronic states, 6 runs (93 to 100 atoms): 31 to 520 s each on 16 vCPUs (AMD EPYC, Intel Xeon).", "a search for a fragment's poses with the learned potential PET-MAD (79 atoms): 205 s on 16 vCPUs (AMD EPYC).", "a search for a fragment's poses among spectators with the learned potential PET-MAD (100 atoms): 1,131 s on 16 vCPUs (AMD EPYC).", "r²SCAN+rVV10 single point on a slab in our DFT code, with a search for lower electronic states, 3 runs (93 to 100 atoms): 104 to 376 s each on 16 vCPUs (AMD EPYC, Intel Xeon).", "optB88-vdW single point on a slab in our DFT code, with a search for lower electronic states, 3 runs (93 to 100 atoms): 45 to 79 s each on 16 vCPUs (AMD EPYC).", "RPBE single point on a slab in our DFT code, with a search for lower electronic states, 3 runs (93 to 100 atoms): 68 to 144 s each on 16 vCPUs (Intel Xeon).", "rev-vdW-DF2 force constants of an adsorbate by finite differences in our DFT code, 2 runs (100 atoms): 165 to 387 s each on 16 vCPUs (AMD EPYC, Intel Xeon)."]}